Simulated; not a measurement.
{"film": "amorphous Al₂O₃", "gas": "H₂", "method": "Plane-wave PAW DFT in VASP 6.6.1, at Γ, in fixed periodic cells with one neutral molecule or atom of the gas. The learned potential PET-MAD-S 1.6, with D3, proposed the sites and paths, and chose the optimiser's steps. Any structure here was then relaxed on r²SCAN+rVV10's own forces, with a cutoff of 400 eV and VASP's standard PAW datasets for most non-metals. Those settings also gave the vibrations, and leave multiple bonds such as N₂'s about 1% too long. Energies are single points at those structures, with more accurate datasets and a cutoff of 600 eV, in r²SCAN+rVV10, rev-vdW-DF2, PBE0-D3(BJ) and r²SCAN. The last lacks long-range dispersion, and any of them may prefer another site or path than the first's. Spin is assumed to be absent. Energies have no zero-point or thermal term, unless they say so.", "cells": "The film is modelled by 6 periodic cells, with no surface, which were chosen from 8 for a low energy and a wide gap. First the learned potential PET-MAD-S 1.6 quenched them from the melt at a median of about 60 K/ps, with springs to keep hot anions from pairing. r²SCAN, in an earlier build of our DFT code, then aged each by keeping whichever of over 100 local disturbances lowered it, and r²SCAN+rVV10 relaxed it to zero stress. This case tried 5 of them, with their atoms relaxed again in VASP.", "check_against_measurements": "This case has no verdict of its own. r²SCAN+rVV10's medians, with zero-point energy, were compared with measurements by marks that were set beforehand. For He, Ne, H₂, O₂, Ar and N₂ in plain, melt-quenched amorphous SiO₂ they're 0.07 eV from silica glass's heats of solution on average, and five bind too strongly. That passes the mark of 0.1 eV, but is 64% of their mean size, so it shows little more than that they're small. SiO₂ of ordinary density that was built by bond switching does the same.", "known_errors": "These are in r²SCAN+rVV10, with percentages of the values' mean size. A case's cells scatter by 0.12 eV (33%) on average, as a standard deviation, so a median of five is itself rough. In cells of 22 films, nearly all of light elements, eight k-points, relaxing at the final settings, or single points in a second code (our DFT code) each moved the value by at most 0.006 eV (under 2%) on average, as did eight copies of the cell with one molecule, in the learned potential. A harder search from another seed found a site more than 0.05 eV lower in 1 of 30 cells, by 0.38 eV (57% of that one).", "film_alone": {"atoms_in_a_cell": {"Al": 44, "O": 66}, "density_g_per_cm3": 3.18, "median_gap_at_Γ_eV": {"r²SCAN+rVV10": 4.31, "rev-vdW-DF2": 3.71, "PBE0-D3(BJ)": 6.23, "r²SCAN": 4.39}}, "definitions": "A cell's energy of solution is that of moving one molecule or atom from the vacuum to the lowest site found in that cell, and is negative where it binds. The gas has to stay whole, with no new covalent bond, though it may bind to a metal's ion, and H₂O, NH₃, HF and H₂ to any cation. The potential relaxed it from dozens of starts in each cell, and r²SCAN+rVV10 from the lowest few of those. A real film also has rare sites that cells so small lack, which could hold the first of a gas more tightly. The gas's vibrations are harmonic, with the film held. One whose force constant is negative or under 0.05 eV/Å² is listed as soft, and is raised to that wherever it's used. The film's strain energy is that of its atoms as they stand, with the gas taken away, minus the relaxed film's. Two of the film's atoms count as bonded up to 0.33 Å beyond their covalent radii's sum, but not a metal to a metal, Si or Ge, nor two cations that only share an edge. A bond is listed as broken or made only if their distance also changes by more than 0.5 Å.", "cells_with_a_value": 5, "free_gas_in_r²SCAN+rVV10": {"bonds_Å": [0.742], "wavenumbers_per_cm": [4400]}, "median_energy_of_solution_eV": {"r²SCAN+rVV10": 0.08, "rev-vdW-DF2": 0.15, "PBE0-D3(BJ)": 0.03, "r²SCAN": 0.2}, "methods_with_dispersion_agree": {"on_the_sign": true, "spread_eV": 0.12, "as_a_percent_of_r²SCAN+rVV10's": 150}, "r²SCAN+rVV10's_median_with_the_gas's_zero-point_energy_eV": 0.21, "by_cell": {"cell 1": {"energy_above_the_free_gas_eV": {"r²SCAN+rVV10": 0.08, "rev-vdW-DF2": 0.15, "PBE0-D3(BJ)": 0.03, "r²SCAN": 0.2}, "r²SCAN+rVV10": {"zero-point_energy_above_the_free_gas's_eV": 0.13, "gas's_wavenumbers_per_cm": [280, 370, 460, 540, 570, 4330], "gas's_bonds_Å": [0.747], "nearest_contacts_Å": "H···O 2.28, H···O 2.42, H···O 2.46, H···O 2.49, H···O 2.62, H···Al 2.69", "gas's_Bader_charge": -0.02, "from_its_centre_to_the_untouched_film's_nearest_atom_Å": 2.56, "film's_largest_move_Å": "O 0.07", "film's_strain_energy_eV": 0.02, "film's_bonds_changed": "none", "gas's_atoms_from_its_centre_Å": "H 0.16 -0.27 -0.20; H -0.16 0.27 0.20", "film's_atoms_within_4_Å_of_that_centre": "O -1.52 1.79 -1.17; O 0.47 -2.19 -1.38; O -1.29 -0.17 2.30; Al -1.51 0.35 -2.21; O 2.32 -1.40 0.34; O 1.35 0.66 2.31; Al 1.70 -0.98 1.96; O -2.21 -1.07 -1.41; Al -1.35 -1.93 1.71; O 0.39 -2.18 1.89; O 2.29 1.51 -1.04; O 0.08 0.07 -2.99; O 0.70 2.92 0.75; Al 3.02 -0.12 -0.69; Al -0.36 3.05 -0.63; Al 1.13 -1.34 -2.78; Al -0.27 1.07 3.15; Al -1.26 -2.77 -1.44; Al 1.65 -3.06 -0.30; O -1.69 -3.06 0.30; Al 2.40 2.78 0.27; O 2.81 -0.92 -2.27; O -3.19 -1.35 1.39; O -1.03 2.63 2.65; Al -2.93 2.60 -0.12; O -3.81 1.01 -0.05"}}, "cell 2": {"energy_above_the_free_gas_eV": {"r²SCAN+rVV10": 0.17, "rev-vdW-DF2": 0.26, "PBE0-D3(BJ)": 0.1, "r²SCAN": 0.29}, "r²SCAN+rVV10": {"zero-point_energy_above_the_free_gas's_eV": 0.19, "gas's_wavenumbers_per_cm": [430, 510, 620, 780, 960, 4110], "gas's_bonds_Å": [0.759], "nearest_contacts_Å": "H···O 2.00, H···O 2.06, H···Al 2.06, H···O 2.29, H···O 2.40, H···O 2.59", "gas's_Bader_charge": -0.03, "from_its_centre_to_the_untouched_film's_nearest_atom_Å": 2.08, "film's_largest_move_Å": "O 0.07", "film's_strain_energy_eV": 0.09, "film's_bonds_changed": "none", "gas's_atoms_from_its_centre_Å": "H 0.33 -0.05 0.18; H -0.33 0.05 -0.18", "film's_atoms_within_4_Å_of_that_centre": "Al -1.00 -0.29 1.74; O 2.26 -0.26 -0.28; O -1.50 0.81 -1.68; O -0.39 -1.97 1.42; O -2.41 0.04 0.79; O -0.49 1.47 2.11; Al 2.22 1.04 -1.50; O 1.00 2.27 -1.47; Al -2.53 1.51 -0.31; O -0.73 -2.57 -1.53; Al -0.01 -3.27 -0.07; Al -0.68 2.45 -2.17; Al 1.12 1.52 2.92; O 2.59 1.50 1.86; Al 3.04 -1.90 -0.39; O 1.01 -0.28 3.45; O 1.69 -3.13 -0.67; O -1.74 3.11 -0.86; Al -1.75 0.13 -3.31; Al 3.65 0.58 0.66; O -1.68 -0.58 3.45"}}, "cell 3": {"energy_above_the_free_gas_eV": {"r²SCAN+rVV10": -0.06, "rev-vdW-DF2": 0.02, "PBE0-D3(BJ)": -0.12, "r²SCAN": 0.06}, "r²SCAN+rVV10": {"zero-point_energy_above_the_free_gas's_eV": 0.13, "gas's_wavenumbers_per_cm": [300, 390, 400, 500, 750, 4180], "gas's_bonds_Å": [0.756], "nearest_contacts_Å": "H···O 2.15, H···O 2.40, H···Al 2.56, H···Al 2.60, H···O 2.65, H···O 2.68", "gas's_Bader_charge": -0.02, "from_its_centre_to_the_untouched_film's_nearest_atom_Å": 2.46, "film's_largest_move_Å": "O 0.07", "film's_strain_energy_eV": 0.03, "film's_bonds_changed": "none", "gas's_atoms_from_its_centre_Å": "H -0.24 -0.25 0.15; H 0.24 0.25 -0.15", "film's_atoms_within_4_Å_of_that_centre": "O 1.64 1.36 -1.34; Al -1.33 1.35 1.82; O -2.25 -1.30 -0.64; Al 1.06 -2.45 -0.34; O -1.28 2.39 0.39; O 1.90 -1.63 1.14; Al -1.35 -1.43 -2.13; O -1.66 -0.30 2.39; O 0.27 -2.16 -1.97; O 0.19 1.26 2.71; O -0.47 -2.94 0.50; O 2.56 -1.39 -1.27; Al 2.35 0.09 -2.21; O 1.23 3.02 0.96; Al 2.16 2.70 -0.45; Al -2.27 -2.57 0.67; Al -2.46 2.31 -0.97; O -1.38 2.21 -2.38; O -1.45 -0.13 -3.26; Al 3.44 -1.38 0.25; Al -0.18 1.14 -3.59; Al 1.58 2.29 2.54; O -3.62 1.17 -0.32; O 1.25 -0.03 -3.61; Al -0.31 -0.11 3.87"}}, "cell 4": {"energy_above_the_free_gas_eV": {"r²SCAN+rVV10": 0.0, "rev-vdW-DF2": 0.07, "PBE0-D3(BJ)": -0.04, "r²SCAN": 0.13}, "r²SCAN+rVV10": {"zero-point_energy_above_the_free_gas's_eV": 0.12, "gas's_wavenumbers_per_cm": [270, 350, 390, 450, 470, 4340], "gas's_bonds_Å": [0.747], "nearest_contacts_Å": "H···O 2.32, H···O 2.60, H···O 2.61, H···O 2.69, H···O 2.69, H···O 2.69", "gas's_Bader_charge": -0.01, "from_its_centre_to_the_untouched_film's_nearest_atom_Å": 2.61, "film's_largest_move_Å": "O 0.07", "film's_strain_energy_eV": 0.02, "film's_bonds_changed": "none", "gas's_atoms_from_its_centre_Å": "H -0.03 -0.07 0.37; H 0.03 0.07 -0.37", "film's_atoms_within_4_Å_of_that_centre": "O -0.98 0.50 -2.40; O 0.49 2.33 1.23; O 2.26 -1.36 -0.85; O -2.14 -1.50 0.92; O -0.30 -2.11 -1.92; Al 0.97 -2.59 -0.80; O 0.49 -2.72 0.90; O 1.94 -0.40 2.17; Al 2.82 -0.57 0.64; O 2.82 1.17 0.58; Al 1.78 1.42 2.13; O -0.88 -0.88 2.86; O -2.10 1.57 1.79; Al -2.41 -0.16 2.07; Al -2.67 0.43 -1.74; Al -0.93 -2.44 1.93; Al -0.75 2.36 2.51; Al 0.46 3.50 -0.03; O 2.74 1.03 -2.07; Al -0.67 2.16 -2.90; Al -0.55 -1.06 -3.52; O -3.19 1.86 -0.85; O 0.06 3.34 -1.79; O 0.40 1.45 3.50; O 1.41 -0.46 -3.59; Al 2.91 -0.87 -2.44; O -3.50 -1.12 -1.32; Al 3.21 2.17 -0.77"}}, "cell 5": {"energy_above_the_free_gas_eV": {"r²SCAN+rVV10": 0.17, "rev-vdW-DF2": 0.21, "PBE0-D3(BJ)": 0.12, "r²SCAN": 0.29}, "r²SCAN+rVV10": {"zero-point_energy_above_the_free_gas's_eV": 0.13, "gas's_wavenumbers_per_cm": [320, 360, 410, 480, 600, 4380], "gas's_bonds_Å": [0.744], "nearest_contacts_Å": "H···O 2.28, H···O 2.29, H···O 2.36, H···O 2.36, H···O 2.57, H···Al 2.72", "gas's_Bader_charge": -0.02, "from_its_centre_to_the_untouched_film's_nearest_atom_Å": 2.5, "film's_largest_move_Å": "O 0.07", "film's_strain_energy_eV": 0.03, "film's_bonds_changed": "none", "gas's_atoms_from_its_centre_Å": "H 0.12 0.34 0.08; H -0.12 -0.34 -0.08", "film's_atoms_within_4_Å_of_that_centre": "O -0.46 -2.19 1.23; O -1.45 -0.90 -1.95; O 0.16 2.19 1.42; O 1.73 1.77 -0.90; O -2.56 -0.86 0.56; O 2.55 -1.12 -0.36; Al 2.41 0.20 -1.49; Al -2.67 -0.07 -0.99; O 1.13 -0.02 2.62; Al -0.01 -1.28 2.62; O -0.31 1.58 -2.56; Al -0.20 -0.10 -3.02; Al -1.55 2.56 0.65; O -2.48 1.66 -0.75; O 1.42 -0.72 -2.67; Al 1.87 2.44 0.77; O 0.46 -2.83 -1.43; Al 0.56 -3.25 0.26; Al 0.48 2.87 -1.76; O -1.36 -0.20 3.12; Al 0.06 1.48 3.12; Al -1.03 -2.56 -2.31; Al -2.98 -0.03 2.10; O -2.61 1.70 1.92; Al -2.29 -2.55 1.36; O -0.86 3.59 -0.77; O 3.19 1.50 1.57; Al 3.25 -1.99 0.91"}}}, "run_times": ["r²SCAN+rVV10 relaxation and vibrations of the free gas, in VASP (2 atoms): 198 s on 16 vCPUs (AMD EPYC).", "single points in r²SCAN+rVV10, then rev-vdW-DF2, then r²SCAN, then PBE0-D3(BJ), in VASP, 16 runs (2 to 112 atoms): 162 to 1,920 s each on 16 vCPUs (AMD EPYC, Intel Xeon).", "r²SCAN+rVV10 relaxation of the film alone, in VASP, 6 runs (110 atoms): 95 to 223 s each on 16 vCPUs (AMD EPYC, Intel Xeon).", "the search for sites and paths with the learned potential PET-MAD-S 1.6, 5 runs (112 atoms): 4,169 to 8,005 s each on 16 vCPUs (AMD EPYC, Intel Xeon).", "r²SCAN+rVV10 relaxation of the gas at a site, in VASP, 14 runs (112 atoms): 113 to 249 s each on 16 vCPUs (AMD EPYC, Intel Xeon).", "r²SCAN+rVV10 search for the saddle at a top, in VASP, 32 runs (112 atoms): 195 to 1,198 s each on 16 vCPUs (AMD EPYC, Intel Xeon).", "r²SCAN+rVV10 relaxations from both sides of the highest top, in VASP, 5 runs (112 atoms): 761 to 1,249 s each on 16 vCPUs (AMD EPYC, Intel Xeon).", "single points in r²SCAN+rVV10, in VASP, 10 runs (110 atoms): 162 to 243 s each on 16 vCPUs (AMD EPYC, Intel Xeon).", "r²SCAN+rVV10 vibrations of the gas in the held film, in VASP, 10 runs (112 atoms): 346 to 691 s each on 16 vCPUs (AMD EPYC, Intel Xeon)."]}